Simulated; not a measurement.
{"formula": "CsTlPdBr4", "space_group": "Pmmm", "property": "effective masses", "method": {"name": "r²SCAN+rVV10 without spin–orbit coupling or phonons, as the bare bands' conductivity masses, averaged over each edge's carriers at 300 K", "program": "The DFT code and BoltzTraP2 26.3.1"}, "notes": ["A carrier's mass is the harmonic mean over directions.", "The distance to the next band is the least at one k-point, among the states within 0.1 eV of the edge.", "Spin–orbit coupling on its heavy atoms can change the masses markedly.", "Coordinates of k are in the reciprocal axes of the conventional cell.", "The remaining notes are on the crystal's structure and ground state.", "In our tests on compounds of Rh, Ir, Pd, Pt or Au with oxygen or a halogen, the gap in r²SCAN+rVV10 was typically 30 to 50% narrower than HSE06's, which may itself be too wide."], "caution": "Some of these results are doubtful; see the notes after them.", "values": {"electron_mass_mₑ": 0.95, "electron_masses_by_direction_mₑ": {"along b": 0.55, "along c": 0.83, "along a": 8.1}, "electron_density_of_states_mass_mₑ": 1.5, "effective_density_of_conduction_states_at_300_K_per_cm3": 4.4e+19, "conduction_bottom_at": "zone-boundary point k = (0, 0.5, 0.5)", "distance_to_the_next_conduction_band_eV": 3.11, "hole_mass_mₑ": 2.9, "hole_masses_by_direction_mₑ": {"along b": 1.6, "along a": 3.4, "along c": 8.1}, "hole_density_of_states_mass_mₑ": 6.0, "effective_density_of_valence_states_at_300_K_per_cm3": 3.7e+20, "valence_top_at": "zone-boundary point k = (0.5, 0.5, 0)", "distance_to_the_next_valence_band_eV": 0.05}, "structure": {"cell": {"a": 4.473, "b": 7.353, "c": 7.883}, "sites": [["Cs", "1a", 0, 0, 0], ["Tl", "1g", 0, 0.5, 0.5], ["Pd", "1d", 0.5, 0, 0.5], ["Br", "4v", 0.5, 0.2386, 0.282]], "relaxed_in": "r²SCAN+rVV10", "starting_structure": "a calculated one from the Open Quantum Materials Database"}, "ground_state": {"method": "r²SCAN+rVV10", "program": "dft", "energy_above_hull_meV_per_atom": 36, "magnetic_order": "none"}, "notes_on_the_results": {"notes": ["HSE06 puts the valence top near k = (0.25, 0.5, 0.5), so the holes' masses may differ from these.", "The gap of these bands, 1.36 eV, is well under HSE06's with spin–orbit coupling, 2.28, so their edges may be other states than the real ones, or have other shapes."], "on_the_method": {"known_error": "These bands' gap is far from HSE06's, which our tests don't cover, and a light band's mass can then be off by a factor of two or more."}}, "run_times": {"this_property": ["r²SCAN+rVV10 single point with band energies, 2 runs (7 atoms, 45 k-points): 5 s (bands at 14 k-points) and 9 s (bands at 52 k-points) on 4 vCPUs (Intel Xeon).", "r²SCAN+rVV10 single point with band energies, 4 runs (7 atoms, 45 k-points): from 7 s (bands at 252 k-points) to 10 s (bands at 320 k-points) on 16 vCPUs, summing to 32 s.", "BoltzTraP2, band interpolation and Boltzmann transport (7 atoms, 5 bands, 560 irreducible k-points): 20 s on 4 vCPUs (Intel Xeon).", "Together these used 11 vCPU-minutes."]}}